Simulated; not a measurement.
{"formula": "Lu2Si2O7", "space_group": "C2/m", "property": "electronic permittivity and Born charges", "method": {"name": "HSE06 perturbation theory, with the ions held, on the structure from r²SCAN", "program": "dft", "known_error": "In our tests of HSE06 on 19 crystals without moments, the electronic permittivity was typically 2% from the measured one, and at worst 35% too low."}, "notes": ["The indices and the reflectance, at normal incidence, hold well below the gap and above the vibrations, and the polarisability is by Clausius and Mossotti's relation. A single permittivity is a mean over directions, and the single index and the reflectance follow from the mean electronic permittivity. The principal indices are listed lowest first, and the birefringence is their spread.", "Tensors have x along a and y in the plane of a and b, and a Born tensor is that of the atom at its site's listed position, with a row for each direction of the field. An element's sites are numbered in the structure's order.", "The structure's stability wasn't tested in HSE06.", "The remaining notes are on the crystal's structure and ground state.", "The gap in r²SCAN is typically 20 to 30% too narrow, by our tests."], "values": {"electronic_permittivity": 2.97, "refractive_index": 1.72, "principal_refractive_indices": [1.693, 1.732, 1.748], "birefringence": 0.055, "reflectance_below_the_gap": 0.071, "electronic_polarisability_Å3_per_formula_unit": 13.1, "electronic_permittivity_tensor": [[3.05, 0, 0.03], [0, 3.0, 0], [0.03, 0, 2.87]], "born_charges_e": [{"site": "Lu", "mean": 3.63, "tensor": [[3.89, 0, 0.13], [0, 3.78, 0], [0.16, 0, 3.22]]}, {"site": "Si", "mean": 3.48, "tensor": [[3.59, 0, -0.04], [0, 3.26, 0], [-0.1, 0, 3.6]]}, {"site": "O1", "mean": -1.97, "tensor": [[-3.26, 0, 0.56], [0, -1.23, 0], [0.51, 0, -1.44]]}, {"site": "O2", "mean": -2.07, "tensor": [[-1.67, 0, -0.63], [0, -2.05, 0], [-0.54, 0, -2.5]]}, {"site": "O3", "mean": -2.03, "tensor": [[-2.09, 0.11, 0.13], [0.21, -2.19, 0.71], [0.11, 0.68, -1.8]]}]}, "measured": ["Measured on Lu2Si2O7 (C2/m): refractive index 1.74 (Ce-doped)."], "structure": {"cell": {"a": 6.758, "b": 8.83, "c": 4.727, "beta": 102.08}, "sites": [["Lu", "4g", 0, 0.3075, 0], ["Si", "4i", 0.22, 0, 0.4114], ["O", "2c", 0, 0, 0.5], ["O", "4i", 0.3846, 0, 0.7154], ["O", "8j", 0.2362, 0.1516, 0.2197]], "relaxed_in": "r²SCAN", "starting_structure": "a measured one from the Crystallography Open Database"}, "ground_state": {"method": "r²SCAN", "program": "dft", "energy_above_hull_meV_per_atom": 0, "magnetic_order": "none"}, "run_times": {"this_property": ["HSE06 single point (11 atoms, 24 k-points): 23 s on 16 vCPUs (AMD EPYC).", "HSE06 DFPT permittivity and Born charges with their ground state (11 atoms, 24 k-points): 2.5 min on 16 vCPUs (AMD EPYC).", "Together these used 46 vCPU-minutes."]}}